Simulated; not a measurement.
{"formula": "CsBiSiS4", "space_group": "P2_1/c", "property": "electric field gradients and quadrupole couplings", "method": {"name": "r²SCAN+rVV10", "program": "dft", "known_error": "In our tests on 74 crystals, 83 quadrupole couplings of various elements lay typically 10% from the measured ones, and within 25% four times in five, though small ones can be far off."}, "notes": ["The gradients are for atoms at rest. Vzz is the tensor's principal value of largest size. A coupling is the size of eQVzz/h, for the isotope's tabulated quadrupole moment Q (Stone, IAEA, INDC(NDS)-0833, 2021, and for Bi arXiv:2503.19488). A site's number counts its element's sites in the structure's order. The gradients are calculated with harder PAW data than usual, which can change the gradients at elements other than Bi by about a tenth.", "Spin–orbit coupling is left out, which can move the gradients at and beside Bi. In our tests it moved some heavy elements' by next to nothing, and Bi's in Bi₂Se₃ by over half.", "The remaining notes are on the crystal's structure and ground state.", "Without spin–orbit coupling, the gap in r²SCAN+rVV10 of a compound of Pb, Bi or Po can be far wider than the real one, as it is in PbTe and Bi₂Te₃.", "With spin–orbit coupling a gap in r²SCAN+rVV10 is usually too narrow, so it needn't be nearer the real one than the gap without."], "caution": "Some of these results are doubtful; see the notes after them.", "values": {"sites": {"Cs": {"Vzz_1e21_V_per_m2": 5.81, "asymmetry": 0.27, "isotope": "133Cs", "quadrupole_coupling_size_MHz": 0.482, "highest_NQR_line_MHz": 0.102}, "Bi": {"Vzz_1e21_V_per_m2": 8.86, "asymmetry": 0.05, "Vzz_axis": "at 69° to its shortest bond (to S)", "isotope": "209Bi", "quadrupole_coupling_size_MHz": 90.4, "highest_NQR_line_MHz": 15.1}, "Si": {"Vzz_1e21_V_per_m2": 1.43, "asymmetry": 0.56}, "S1": {"Vzz_1e21_V_per_m2": -9.46, "asymmetry": 0.74, "isotope": "33S", "quadrupole_coupling_size_MHz": 15.9, "highest_NQR_line_MHz": 8.63}, "S2": {"Vzz_1e21_V_per_m2": 6.51, "asymmetry": 0.71, "isotope": "33S", "quadrupole_coupling_size_MHz": 10.9, "highest_NQR_line_MHz": 5.91}, "S3": {"Vzz_1e21_V_per_m2": -7.31, "asymmetry": 0.85, "isotope": "33S", "quadrupole_coupling_size_MHz": 12.3, "highest_NQR_line_MHz": 6.82}, "S4": {"Vzz_1e21_V_per_m2": -6.3, "asymmetry": 0.81, "isotope": "33S", "quadrupole_coupling_size_MHz": 10.6, "highest_NQR_line_MHz": 5.84}}}, "structure": {"cell": {"a": 9.348, "b": 6.856, "c": 12.892, "beta": 109.01}, "sites": [["Cs", "4e", 0.0676, 0.2492, 0.3917], ["Bi", "4e", 0.448, 0.6606, 0.6307], ["Si", "4e", 0.3244, 0.7492, 0.3482], ["S", "4e", 0.1888, 0.7436, 0.4506], ["S", "4e", 0.2844, 0.5172, 0.2341], ["S", "4e", 0.2929, 0.4887, 0.756], ["S", "4e", 0.4406, 0.2169, 0.0533]], "relaxed_in": "r²SCAN+rVV10", "starting_structure": "a measured one from the Crystallography Open Database"}, "ground_state": {"method": "r²SCAN+rVV10", "program": "dft", "energy_above_hull_meV_per_atom": 0, "magnetic_order": "none"}, "notes_on_the_results": {"notes": ["Among the atoms of Bi, Vzz lies along 2 different directions.", "By Löwdin's projections, Bi's p orbital along the axis of Vzz holds 0.68 electrons, and the two across it 0.70 each on average. These counts move charge from anions to cations, so they compare only between sites with like neighbours, and to about 0.03 electron. In our tests an imbalance of under 0.2 electron followed the gradient poorly.", "Where the asymmetry is near 1, Vzz's sign and axis say little."]}, "run_times": {"this_property": ["r²SCAN+rVV10 single point with electric field gradients (28 atoms, 48 k-points, 800 eV cutoff): 55 s on 16 vCPUs (AMD EPYC).", "r²SCAN+rVV10 single point (28 atoms, 48 k-points): 30 s on 16 vCPUs (AMD EPYC).", "Together these used 23 vCPU-minutes."]}}